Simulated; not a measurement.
{"formula": "CaCu2F9", "space_group": "P321", "property": "surface energy and band edges", "of": {"face": "(0 1 -1 1)", "terminations": ["F, with 3 F at 1.06 Å beneath it as cut", "F, with F at 0.20 Å and F at 1.22 Å beneath it as cut"]}, "method": {"name": "r²SCAN on a slab, with HSE06 for the band edges that are marked so", "program": "dft", "known_error": "Magnets with a gap are untested, and on ten faces of other crystals ionisation energies were on average 0.8 eV too low in r²SCAN and 0.4 eV off in HSE06, and up to 1.7 and 1.1 too low."}, "notes": ["Those differ slightly, which adds to the error of any difference between the runs, and can by itself fail a check.", "The slab was started in the crystal's magnetic order, and no other was tried at the face.", "The band edges given are the crystal's own.", "The surface stress is rough: in our test on one face of a metal, it went from 0.8 to 1.9 N/m with the mesh and the thickness.", "The moments are sizes, for each element's outermost atoms, however deep those lie. Each is within a sphere whose radius is about 0.4 of its atom's shortest bond, so a change in that bond at the face changes the value by that alone.", "The cut breaks 4.9 Ca–F (2.23 to 2.25 Å) and 2.4 Cu–F (1.95 Å) bonds per nm², for the two new faces together.", "The slab's two sides differ, so its energy and stress are their means, and any pair of numbers is in the order of the terminations.", "The slab's atoms weren't shaken in DFT, so any distortion that orders the orbitals at the face may have been missed. In our tests with a U on six faces whose ions have a choice of orbitals, shaking lowered two surface energies, by 12 and 23%.", "The slab is bare and stoichiometric. A learned potential (PET-OMat) chose its cut and starting positions, from which r²SCAN relaxed it, with its middle held. A reconstruction may have been missed.", "The remaining notes are on the crystal's structure and ground state.", "r²SCAN can choose the wrong magnetic order, or give one to a crystal that really has none."], "caution": "Some of these results are doubtful; see the notes after them.", "structure": {"cell": {"a": 4.911, "c": 7.19}, "sites": [["Ca", "1a", 0, 0, 0], ["Cu", "2d", "1/3", "2/3", 0.3521], ["F", "3f", 0.6365, 0, 0.5], ["F", "6g", 0.0352, 0.365, 0.2032]], "relaxed_in": "r²SCAN", "starting_structure": "a calculated one, made by putting other elements into a structure from the Materials Project or the Crystallography Open Database and relaxing it with the learned potential PET-OMat", "slab": {"atoms": 120, "thickness_A": 18.4, "surface_cell": {"a": 8.76, "b": 9.73, "gamma": 73.4}}}, "values": {"mean_surface_energy_J_per_m2": 0.34, "ionisation_energy_eV": [9.43, 9.44], "electron_affinity_eV": [9.17, 9.17], "ionisation_energy_hse06_eV": [9.53, 9.13], "electron_affinity_hse06_eV": [8.7, 8.3], "work_function_eV": [9.27, 9.28], "mean_tensile_surface_stress_averaged_over_directions_N_per_m": 0.0, "outer_atoms_move_out_from_slab_middle_A": [{"F": -0.01}, {"F": -0.2}], "moment_within_spheres_of_topmost_atoms_μB": [{"Cu": 1.09}, {"Cu": 0.57}], "their_moment_within_spheres_in_the_crystal_μB": [{"Cu": 0.86}, {"Cu": 0.86}]}, "ground_state": {"method": "r²SCAN", "program": "dft", "energy_above_hull_meV_per_atom": 77, "magnetic_order": "antiferromagnetic"}, "notes_on_the_results": {"notes": ["The work function lies outside the usual range, so it may be wrong.", "The electron affinity lies outside the usual range, so it may be wrong.", "The slab has next to no gap. That may be because its faces have states of their own or charge passes between them, but also because its d or f electrons have filled other orbitals than in the crystal, so all its values are doubtful.", "HSE06 was run on a mesh that is coarse for a slab with no gap, so its band edges are less sure.", "HSE06 changes the step in potential across the face by 1.4 eV, far more than usual, so its band edges are less sure.", "Another cut of this face gives 0.34 J/m², as the mean of its two sides.", "The remaining notes are on the crystal's structure and ground state.", "In its magnetic order, a distortion strains the crystal by up to 2.0% and shifts atoms by up to 0.06 Å, which is averaged out in the structure that is given.", "Without a U, the gap in r²SCAN of a compound with moments on an open d shell can be several times too narrow."]}, "run_times": {"this_property": ["The learned potential PET-OMat, first guess at the structure, which DFT may not use (24 atoms): 11 s on 4 vCPUs (AMD EPYC).", "The learned potential PET-OMat, screening and relaxations of candidate slabs, 4 runs: from 86 s (at most 96 atoms, 1 face) to 7.1 min (at most 200 atoms, 6 faces) on 16 vCPUs (Intel Xeon), summing to 18 min.", "r²SCAN relaxation in a fixed cell, 10 runs (spin-polarised, cell with vacuum): from 91 s (48 atoms, 15 k-points, 6 steps) to 33 min (120 atoms, 20 k-points, 11 steps) on 16 vCPUs, summing to 90 min.", "r²SCAN single point, 18 runs (spin-polarised): from 31 s (48 atoms, 8 k-points, cell with vacuum) to 28 min (120 atoms, 42 k-points, cell with vacuum) on 16 vCPUs, summing to 1.8 h.", "r²SCAN single point with band energies, 4 runs (spin-polarised): from 8 s (24 atoms, 45 k-points, bands at 1 k-point) to 40 min (120 atoms, 42 k-points, bands at 17 k-points, cell with vacuum) on 16 vCPUs, summing to 43 min.", "HSE06 single point with band energies, 2 runs (24 atoms, 45 k-points, bands at 3 k-points, spin-polarised): 1.9 to 2.4 min each on 16 vCPUs (Intel Xeon).", "PBEsol+U single point, 5 runs (24 atoms, 12 k-points, spin-polarised): 13 to 33 s each on 4 vCPUs (AMD EPYC), summing to 1.9 min.", "PBEsol+U search for the lowest filling of the orbitals (24 atoms, 12 k-points, spin-polarised, light settings): 81 s on 4 vCPUs (AMD EPYC).", "PBEsol+U single point (24 atoms, 12 k-points, spin-polarised): 19 s on 4 vCPUs (AMD EPYC).", "HSE06 single point with band energies (24 atoms, 45 k-points, bands at 7 k-points, spin-polarised): 3.3 min on 16 vCPUs (AMD EPYC).", "HSE06 single point (48 atoms, 8 k-points, spin-polarised, cell with vacuum): 3.6 min on 16 vCPUs (AMD EPYC).", "HSE06 single point, 2 runs (72 atoms, 9 k-points, spin-polarised, cell with vacuum): 16 to 36 min each on 32 vCPUs (Intel Xeon).", "Together these used 100 vCPU-hours.", "These runs were for 4 cuts of its faces together."]}}